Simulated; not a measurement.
{"formula": "Ni2Pd3Pt3", "space_group": "Immm", "property": "orbital make-up of the electronic states", "method": {"name": "r²SCAN, with Löwdin's projections of the states", "program": "our DFT code", "known_error": "In our tests on 61 crystals, our DFT code and VASP agreed within 0.05 eV on a centre and 1 point on a share nine times in ten, but another choice of orbitals often changes a share by 10 to 60% of itself, and typically moves a centre by 0.1 eV, or by 0.3 for an early metal's d and 0.7 for a metal's p."}, "notes": ["Our DFT code projects the states on free atoms' orbitals, made orthogonal by Löwdin's method, and our own script averages over energy, so counts and shares are approximate.", "A shell's centre is the mean energy of the middle 80% of its filled states, over all its element's atoms, and its marks are the means around their 10% and 90% points. Its count includes its share of the bonds, so a formally empty shell has one too.", "Energies are from the Fermi level, and states are counted down to −12 eV. A shell may have gaps between its marks, so its centre is a mean and needn't be a level. Weight in a distant band can pull a mark far out, and the centre too.", "Densities of states are of both spins, and are converged to about 5%, except beside narrow peaks and in dips. Those at the Fermi level are averaged over about 0.1 eV, so beside a steep edge they take in its tail.", "The rest of the states lies in shells that aren't named, such as most elements' outer s, or in no orbital, as between the atoms. Most metals' empty p shells aren't projected on, so their neighbours' counts and shares take in part of that weight.", "These states are calculated without spin–orbit coupling, which would split Pt 5d.", "The remaining notes are on the crystal's structure and ground state.", "r²SCAN can give a metal moments that are too large, or that the real one lacks, and can choose the wrong order."], "structure": {"cell": {"a": 3.876, "b": 3.887, "c": 14.938}, "sites": [["Ni", "4i", 0, 0, 0.2501], ["Pd", "2a", 0, 0, 0], ["Pd", "4j", 0.5, 0, 0.1353], ["Pt", "2c", 0.5, 0.5, 0], ["Pt", "4j", 0.5, 0, 0.3636]], "relaxed_in": "r²SCAN", "starting_structure": "a calculated one from the Alexandria database"}, "values": {"filled_shells": {"Ni 3d": {"electrons_per_atom": 8.6, "centre_eV": -2.24, "lower_mark_eV": -4.5, "upper_mark_eV": -0.6}, "Pd 4d": {"electrons_per_atom": 9.3, "centre_eV": -2.99, "lower_mark_eV": -5.4, "upper_mark_eV": -0.8}, "Pt 5d": {"electrons_per_atom": 9.0, "centre_eV": -3.17, "lower_mark_eV": -5.5, "upper_mark_eV": -0.7}}, "states_at_the_fermi_level_per_eV_per_atom": 0.77, "mean_states_per_eV_per_atom_in_ranges_from_the_fermi_level": {"−1.5 to 0 eV": 1.61, "−0.3 to 0 eV": 0.93, "0 to 0.3 eV": 0.83, "0 to 1.5 eV": 0.56}, "shares_at_the_fermi_level_percent": {"Pt 5d": 33, "Ni 3d": 28, "Pd 4d": 28, "the rest": 11}, "states_at_the_fermi_level_per_eV_per_atom_of_its_element": {"Ni 3d": 0.88, "Pd 4d": 0.58, "Pt 5d": 0.67}}, "ground_state": {"method": "r²SCAN", "program": "our DFT code", "energy_above_hull_meV_per_atom": 22, "magnetic_order": "ferromagnetic"}, "notes_on_the_results": {"notes": ["Within 1.5 eV of the Fermi level the density of states, per eV and atom and averaged over about 0.1 eV, is highest (1.95) at −1.25 eV. Within 1.5 eV of the Fermi level it is lowest (0.23) at +1.20 eV."]}, "run_times": {"this_property": ["Our DFT code, r²SCAN single point with density of states (8 atoms, 10×10×10 k-mesh, 18×18×18 k-mesh for the density of states, spin-polarised): 2.3 min on 16 vCPUs (AMD EPYC)."]}}